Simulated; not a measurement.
{"formula": "Zn2VO4", "space_group": "P4_122", "property": "magnetic ordering temperature, exchange couplings and magnons", "method": {"name": "r²SCAN+U (U = 1 eV on V) fit to collinear orders' energies, with a classical Monte Carlo", "program": "The DFT code and UppASD 6.0.2", "known_error": "On oxides and fluorides with a U it was mostly too low, and came within a quarter of the measured ordering temperature for 7 of 9 in our first test but only 1 of 11 in a second, where it gave 0.1 to 2 times the measured one, and it was far too high for a ferromagnetic iodide."}, "notes": ["These values belong to the calculated collinear order, which may well not be the real one, and another order would have others.", "The couplings are from the energies of collinear orders, with the relaxed crystal held. 18 runs were made, in cells of up to 56 atoms. The k-meshes have 16 to 36 points.", "The Curie–Weiss temperature is much rougher than an ordering temperature, and can have the wrong sign where couplings compete.", "A coupling's neighbours are the number of such pairs that an atom of its first site has, on average.", "With the same couplings, quantum spins S would have mean-field and Curie–Weiss temperatures (S + 1)/S times as large as these classical ones.", "With a U the couplings and magnons may still be too strong. Classical spins order too low, which can hide that in the temperature.", "The remaining notes are on the crystal's structure and ground state.", "r²SCAN+U can choose the wrong magnetic order, or give one to a crystal that really has none.", "A U can give moments to a compound with one d electron that really has none, as it does the metal SrVO₃, and VO₂, whose ions really pair."], "caution": "Some of these results are doubtful; see the notes after them.", "values": {"neel_temperature_K": null, "mean_field_temperature_K": null, "curie_weiss_temperature_K": -2.3, "model_keeps_the_order": null, "magnon_bandwidth_meV": null, "mean_spins_with_what_they_induce_μB": {"V": 1.0}, "chief_couplings": [{"pair": "V–V", "distance_Å": 3.0, "neighbours": 2, "spins": "half opposed", "J_meV": 0.38}, {"pair": "V–V", "distance_Å": 5.09, "neighbours": 2, "spins": "opposed", "J_meV": -0.77}, {"pair": "V–V", "distance_Å": 5.12, "neighbours": 4, "spins": "half opposed", "J_meV": 0.01}, {"pair": "V–V", "distance_Å": 5.17, "neighbours": 2, "spins": "opposed", "J_meV": -0.24}, {"pair": "V–V", "distance_Å": 5.94, "neighbours": 2, "spins": "parallel", "J_meV": 0.18}, {"pair": "V–V", "distance_Å": 5.94, "neighbours": 2, "spins": "parallel", "J_meV": 0.04}, {"pair": "V–V", "distance_Å": 6.59, "neighbours": 2, "spins": "half opposed", "J_meV": 0.08}]}, "structure": {"cell": {"a": 5.943, "c": 8.365}, "sites": [["Zn", "4a", 0, 0.2468, 0], ["Zn", "4c", 0.2524, 0.2524, 0.375], ["V", "4b", 0.5, 0.2437, 0], ["O", "8d", 0.0264, 0.269, 0.7501], ["O", "8d", 0.2695, 0.486, 0.9828]], "relaxed_in": "r²SCAN+U (U = 1 eV on V)", "starting_structure": "a calculated one from the Alexandria database"}, "ground_state": {"method": "r²SCAN+U", "program": "dft", "energy_above_hull_meV_per_atom": 19, "magnetic_order": "antiferromagnetic"}, "notes_on_the_results": {"notes": ["They are fitted to E = −Σ J e·e over pairs of unit vectors, so a positive J favours parallel spins. There are 7 couplings, out to 6.6 Å, which take in those of longer bonds. The fit misses the energies by 0.02 meV per spin, where those energies span 2.5 meV per spin.", "All of one atom's couplings add up to: V +2.46 meV. In such a sum each counts as positive where it favours this order. In the model, parallel spins lie 1.5 meV per spin above this order, with the structure held.", "Cooled in UppASD, the model ends in a spiral or canted state, 0.03 meV per spin below this order. That gain is 2.4% of the cooled state's energy. In that state the V–V pairs at 3.00 Å that are opposed in this order have a mean cosine of +0.12, and the V–V pairs at 3.00 Å that are parallel in this order have a mean cosine of +0.12. The gain is under twice what the fit misses its own energies by, so it doesn't show which state is really lower.", "In a classical Monte Carlo (UppASD) the cooled state orders at 5.5 K, against 9.7 K in mean field. Since that state isn't the collinear order that was calculated, neither of its temperatures is given as a value."]}, "run_times": {"this_property": ["r²SCAN+U single point, 16 runs (spin-polarised): from 20 s (28 atoms, 36 k-points) to 55 s (56 atoms, 16 k-points) on 16 vCPUs (AMD EPYC), summing to 9.7 min.", "r²SCAN+U single point, 2 runs (28 atoms, 36 k-points, spin-polarised): 35 to 39 s each on 4 vCPUs (AMD EPYC).", "UppASD, classical Heisenberg Monte Carlo temperature scan with the model's ground state (4 spins and 32 couplings per cell, supercells of some thousands of spins): 26 s on 16 vCPUs (AMD EPYC).", "Together these used 2.8 vCPU-hours."]}}